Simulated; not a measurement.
{"formula": "KBe2AlF8", "space_group": "R-3m", "property": "electric field gradients and quadrupole couplings", "method": {"name": "r²SCAN", "program": "dft", "known_error": "In our tests on 74 crystals, 83 quadrupole couplings of various elements lay typically 10% from the measured ones, and within 25% four times in five, though small ones can be far off."}, "notes": ["The gradients are for atoms at rest. Vzz is the tensor's principal value of largest size. A coupling is the size of eQVzz/h, for the isotope's tabulated quadrupole moment Q (Stone, IAEA, INDC(NDS)-0833, 2021). A site's number counts its element's sites in the structure's order.", "The remaining notes are on the crystal's structure and ground state.", "The gap of a halide in r²SCAN is typically 25 to 35% too narrow, by our tests."], "structure": {"cell": {"a": 5.012, "c": 22.678}, "sites": [["K", "3a", 0, 0, 0], ["Be", "6c", 0, 0, 0.2391], ["Al", "3b", 0, 0, 0.5], ["F", "6c", 0, 0, 0.3044], ["F", "18h", 0.1666, 0.8334, 0.4534]], "relaxed_in": "r²SCAN", "starting_structure": "a calculated one from the Alexandria database"}, "values": {"sites": {"K": {"Vzz_1e21_V_per_m2": 3.02, "asymmetry": 0.0, "isotope": "39K", "quadrupole_coupling_size_MHz": 4.41, "highest_NQR_line_MHz": 2.2}, "Be": {"Vzz_1e21_V_per_m2": -0.47, "asymmetry": 0.0, "isotope": "9Be", "quadrupole_coupling_size_MHz": 0.599, "highest_NQR_line_MHz": 0.3}, "Al": {"Vzz_1e21_V_per_m2": -0.011, "asymmetry": 0.0, "Vzz_axis": "along c", "isotope": "27Al", "quadrupole_coupling_size_MHz": 0.037, "highest_NQR_line_MHz": 0.011}, "F1": {"Vzz_1e21_V_per_m2": 4.95, "asymmetry": 0.0}, "F2": {"Vzz_1e21_V_per_m2": 11.3, "asymmetry": 0.04}}}, "ground_state": {"method": "r²SCAN", "program": "dft", "energy_above_hull_meV_per_atom": 38, "magnetic_order": "none"}, "notes_on_the_results": {"notes": ["By Löwdin's projections, Al's p orbital along the axis of Vzz holds 0.35 electrons, and the two across it 0.34 each on average. These counts move charge from anions to cations, so they compare only between sites with like neighbours, and to about 0.03 electron. In our tests an imbalance of under 0.2 electron followed the gradient poorly."]}, "run_times": {"this_property": ["r²SCAN single point with electric field gradients (12 atoms, 256 k-points): 10 s on 4 vCPUs (Intel Xeon).", "r²SCAN single point (12 atoms, 256 k-points): 12 s on 4 vCPUs (Intel Xeon).", "Together these used 88 vCPU-seconds."]}}